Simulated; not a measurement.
{"molecule": "GeCl", "what": "The cross section and rate for the ionisation of chlorogermylidyne radical by electrons, with its polarisability, in the gas", "formula": "ClGe", "about": "Each species is calculated as one molecule in vacuum, in its lowest form found. Molecules are chosen to fill series, and some have never been made.", "series": ["The ions of MCl, in the gas", "The ions of GeX, in the gas", "The ions of GeHₙCl, in the gas", "The ions of GeMeₙCl, in the gas", "The ions of GeEtₙCl, in the gas", "The ions of GeFₙCl, in the gas", "The ions of GeClₙ, in the gas", "The ions of GeClBrₙ, in the gas", "The ions of GeClIₙ, in the gas", "The ions of GeCl(NH2)ₙ, in the gas", "The ions of GeCl(NMe2)ₙ, in the gas", "The ions of GeCl(OH)ₙ, in the gas"], "method": {"structure": "The lowest form found of the neutral, a doublet, from starts that the learned potential OrbMol-v2 proposed. It was relaxed in ωB97X-D3(BJ), in PySCF.", "cross_section": "The binary-encounter-Bethe (BEB) model of Kim and Rudd (Phys. Rev. A 50, 3954), a formula with no fitted constant, on the binding and kinetic energies of Hartree–Fock orbitals from PySCF 2.15.1. Those are in def2-TZVP. The level with the largest share (96%) of the orbital that ωB97X-D3(BJ)'s ion lacks is moved to ωB97M-V's vertical ionisation energy, as is any that lies above that, and the others keep Hartree–Fock's energies, which are often too deep. The rates depend strongly on those levels, so they're rougher than the peak. It's the total over all the ions that a collision gives, but leaves out excitation followed by autoionisation. Orbitals of like energies are listed together. Atoms beyond Ne have that basis uncontracted, and SBKJC core potentials, after Huo and Kim (Chem. Phys. Lett. 319, 576). Ionisation from those cores is left out.", "on_G₀W₀'s_levels": "The same sum, on ωB97X-D3(BJ)'s orbitals in that basis, with their binding energies from PySCF's G₀W₀ (density-fitted, by analytic continuation), and with no level moved. Each estimates a band of the photoelectron spectrum, without spin–orbit coupling, though beyond about 20 eV a real band often breaks up into satellites. Levels that DFT puts deeper than 40 eV only keep DFT's energies, and are marked so. A level's make-up is Löwdin's, in the free atoms' orbitals. Each spin has levels of its own, which only roughly stand for the ion's multiplets.", "dipole_and_polarisability": "ωB97M-V without its VV10 term, in PySCF, with all electrons in x2c-TZVPPall and diffuse functions. The polarisability is the electronic part alone, from the dipole in small static fields."}, "checks_against_measurements": ["On 13 measured peak cross sections of main-group molecules (etchants, CO2 and halides of Si, Ga, Ge and Sn), BEB on Hartree–Fock's levels is off by a mean of 1.54 Å² (20.6%), and it misses the limits that were set beforehand (20% in values, 50% in their differences, and 85% of those with the right sign). Its mean signed error is -9.8%, and its largest is 3.71 Å². Its differences between related molecules are 38% off, and 10 of the 11 that are clearly not zero have the right sign. On those 13, BEB on G₀W₀'s levels is off by 22.7%, and misses the limits too. On 7 more (alcohols, oxides of nitrogen and C2H2), which are too few to judge, the two are off by 12.5% and 20.6%, or 16.1% and 19.5% with a rough value for SiMe4.", "The rates, and the cross sections away from the peak, aren't checked.", "On 240 measured photoelectron bands up to 20 eV, of 50 small closed-shell molecules with no metal (matched in order), G₀W₀ is off by a mean of 0.24 eV (1.6%) and at most 1.0 eV, which passes the limit of 3% that was set beforehand. On 58 measured first bands of closed shells, many with heavy atoms, G₀W₀ is off by a mean of 0.15 eV (1.3%) and at most 0.5 eV, which passes the limit of 3% that was set beforehand. Radicals' aren't checked.", "On 16 measured polarisabilities (of hydrides, halides, three metallocenes and OsO4), ωB97M-V is off by a mean of 0.31 Å³ (3.6%), which passes the limit of 6% that was set beforehand, as do its trends. It had no case like this one, so this counts as unchecked."], "vertical_ionisation_energy_eV": {"ωB97M-V": 7.43, "PBE0-D3(BJ)": 7.53, "r²SCAN-D4": 7.58, "B2GP-PLYP-D3(BJ)": 7.44, "CCSD(T)": 7.49}, "Hartree–Fock_orbitals_[binding_eV,kinetic_eV,electrons]": [[7.7, 13.0, 1, "moved to the ionisation energy"], [11.4, 16.5, 1], [12.1, 18.6, 1], [12.6, 21.6, 3], [13.1, 21.1, 1], [16.7, 14.5, 1], [18.1, 12.5, 1], [29.3, 13.9, 2]], "BEB_cross_section_Å²": {"8 eV": 0.126, "10 eV": 0.568, "12 eV": 0.975, "15 eV": 2.16, "20 eV": 3.95, "30 eV": 6.02, "50 eV": 7.24, "70 eV": 7.18, "100 eV": 6.61, "200 eV": 4.85, "500 eV": 2.67, "1000 eV": 1.58}, "its_peak": {"eV": 57, "Å²": 7.29}, "BEB_rate_coefficient_for_Maxwellian_electrons_m³_per_s": {"kT = 2 eV": {"value": 6.3e-16, "with_the_methods'_highest_and_lowest_ionisation_energies": [5.7e-16, 6.3e-16]}, "kT = 3 eV": {"value": 3.4e-15, "with_the_methods'_highest_and_lowest_ionisation_energies": [3.2e-15, 3.4e-15]}, "kT = 5 eV": {"value": 1.6e-14, "with_the_methods'_highest_and_lowest_ionisation_energies": [1.6e-14, 1.6e-14]}, "kT = 10 eV": {"value": 6.6e-14, "with_the_methods'_highest_and_lowest_ionisation_energies": [6.4e-14, 6.6e-14]}}, "on_G₀W₀'s_levels": {"G₀W₀_levels_[binding_eV,kinetic_eV,electrons,make-up]": [[7.5, 13.3, 1, "88% Ge 4p"], [11.4, 18.0, 1, "45% Cl 3p, 32% Ge 4s"], [11.9, 19.1, 1, "53% Cl 3p, 24% Ge 4s"], [12.0, 21.6, 3, "92% Cl 3p"], [12.3, 21.2, 1, "89% Cl 3p"], [16.1, 13.5, 1, "57% Ge 4s, 36% Cl 3p"], [16.7, 12.5, 1, "65% Ge 4s, 28% Cl 3p"], [24.9, 13.9, 2, "85% Cl 3s"]], "BEB_cross_section_Å²": {"8 eV": 0.11, "10 eV": 0.541, "12 eV": 0.947, "15 eV": 2.3, "20 eV": 4.22, "30 eV": 6.44, "50 eV": 7.7, "70 eV": 7.62, "100 eV": 6.99, "200 eV": 5.11, "500 eV": 2.81, "1000 eV": 1.66}, "its_peak": {"eV": 56, "Å²": 7.74}, "BEB_rate_coefficient_for_Maxwellian_electrons_m³_per_s": {"kT = 2 eV": 6.3e-16, "kT = 3 eV": 3.5e-15, "kT = 5 eV": 1.7e-14, "kT = 10 eV": 7e-14}, "agreement": "Its first level, at 7.49 eV, is 2% above ωB97M-V's vertical ionisation energy without its spin–orbit shift. Its peak is 6% above that on Hartree–Fock's levels, and its rate at kT = 3 eV is 3% above theirs."}, "in_ωB97M-V": {"dipole_moment_D": 1.8, "mean_polarisability_Å³": 7.53}, "atoms_in_ωB97X-D3(BJ)_Å": "Ge 0.000 0.000 0.000; Cl 1.697 -0.180 -1.337", "run_times": ["ωB97X-D3(BJ) relaxations of a neutral species, with its vibrations, and its single points in four functionals and with spin–orbit coupling, and its ions at that structure, its Hartree–Fock orbitals and its dipole in small fields, in PySCF (2 atoms): 99 s on 4 vCPUs (AMD EPYC).", "ωB97X-D3(BJ) single points of a neutral and its cation, with the neutral's Hartree–Fock orbitals and G0W0 levels, in PySCF (2 atoms): 27 s on 4 vCPUs (Intel Xeon)."]}